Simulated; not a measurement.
{"formula": "CaBi2HfO6", "space_group": "R3", "property": "point defect", "of": {"defect": "Bi on Ca's site"}, "method": {"name": "DD-RSH-CAM supercell at one k-point, with the atoms held where r²SCAN left them after a search in PBEsol, and corrected for its size", "program": "VASP 6.6.1, with our DFT code for the band gap and the permittivities, and pydefect 0.10.1 for the correction"}, "notes": ["Charges from +3 to −3 were calculated, in a supercell of 60 atoms whose images lie 10.3 Å apart. There, at one mean-value k-point, away from Γ, VASP relaxed 27 defect structures with PBEsol, and then, with r²SCAN, the best at each charge that the defect held. A relaxation stops, often at its first step in the second functional, once it is predicted to gain under 4 meV more in the first or 8 meV in the second, and that gain is counted. One that runs out of steps may have up to 50 meV left. The size correction (after Kumagai and Oba) uses a static permittivity of 24 to 36 by axis.", "Only the nearest neighbours are listed, so longer bonds may be left out.", "The remaining notes are on the crystal's structure and ground state.", "With spin–orbit coupling a gap in r²SCAN is usually too narrow, so it needn't be nearer the real one than the gap without."], "caution": "Some of these results are doubtful; see the notes after them.", "structure": {"cell": {"a": 5.913, "c": 14.847}, "sites": [["Ca", "3a", 0, 0, 0], ["Bi", "3a", 0, 0, 0.2172], ["Bi", "3a", 0, 0, 0.7148], ["Hf", "3a", 0, 0, 0.5053], ["O", "9b", 0.0123, 0.4195, 0.78], ["O", "9b", 0.0284, 0.7519, 0.6079]], "relaxed_in": "r²SCAN", "starting_structure": "a calculated one from the Alexandria database"}, "values": {"host_band_gap_eV": 4.96, "stable_charges": null, "transition_levels": [{"charges": "+3/+1", "above_valence_band_eV": null, "below_conduction_band_eV": null}, {"charges": "+1/-1", "above_valence_band_eV": null, "below_conduction_band_eV": null}, {"charges": "-1/-3", "above_valence_band_eV": null, "below_conduction_band_eV": null}]}, "ground_state": {"method": "r²SCAN", "program": "our DFT code", "energy_above_hull_meV_per_atom": 54, "magnetic_order": "none"}, "notes_on_the_results": {"notes": ["VASP then ran DD-RSH-CAM on seven of the defect's structures and on the perfect cell, with the atoms held. Those are the states that were stable in r²SCAN or might become so, and the hybrid hasn't tested any other charge. The valence-band top is the perfect cell's highest level, moved by r²SCAN's step from its k-point to the true top, and the gap of 5.0 eV is DD-RSH-CAM's by our DFT code. These values leave out spin–orbit coupling, which narrows the ground state's gap by 0.59 eV. DD-RSH-CAM's share of exact exchange falls from 100% at short range to 20% at long range, which is the inverse of the crystal's electronic permittivity, and is half way between at 0.4 Å. Where a band edge is made of d levels whose shell isn't full, DD-RSH-CAM's gap can be far too wide: by 1 to 3 eV in the monoxides from MnO to NiO (Liu et al., 2020, J. Phys.: Condens. Matter 32, 015502). In our tests it is 0.7 eV too wide in TiO₂, whose shell is empty, and in LiCoO₂, whose cobalt has no moment, it is 6.5 eV where HSE06 gives 4.2.", "The study in r²SCAN has these doubts. At a charge of +3, but for the move of the valence-band top to HSE06's, holes are bound hardly more deeply than in the perfect crystal, if at all, and may lie on the host. So that charge isn't counted. At a charge of −1, but for the move of the conduction-band bottom to HSE06's, electrons are bound hardly more deeply than in the perfect crystal, if at all, and may lie on the host. So that charge isn't counted. At a charge of −3, but for the move of the conduction-band bottom to HSE06's, electrons are bound hardly more deeply than in the perfect crystal, if at all, and may lie on the host. So that charge isn't counted. Whether a charge more positive than +1 is stable isn't known, since that turns on an energy that this method can't give. Whether a charge more negative than +1 is stable isn't known, since that turns on an energy that this method can't give. The hybrid ran only on its structures, so a level beside a charge of +3, −1 and −3 isn't settled here either.", "As the Fermi level rises through the gap, the defect's charge seems to go from +3 to +1, then −1, then −3. (+3/+1) isn't settled, and came out 1.50 eV above the valence-band top and 3.46 eV below the conduction-band bottom. It takes more than one electron at once (negative U), and there the charge +2 lies 0.25 eV higher. (+1/−1) isn't settled, and came out 3.60 eV above the valence-band top and 1.36 eV below the conduction-band bottom. It takes more than one electron at once (negative U), and there the charge 0 lies 0.54 eV higher. (−1/−3) isn't settled, and came out 3.81 eV above the valence-band top and 1.15 eV below the conduction-band bottom. It takes more than one electron at once (negative U), and there the charge −2 lies 0.17 eV higher.", "Counting from the valence-band top, the study from r²SCAN's energies, in HSE06's gap of 4.3 eV, has (+3/+1) at 1.05 eV; (+1/−1) at 3.12 eV; (−1/−3) at 3.44 eV. That puts (+3/+1) 3.24 eV, (+1/−1) 1.16 eV and (−1/−3) 0.85 eV below HSE06's conduction-band bottom. Not all of that study's levels are settled.", "At a charge of +3, it has 6 O at 2.11 to 2.20 Å, where Ca had 6 O at 2.27 to 2.41 Å. At a charge of +1, it has 6 O at 2.34 to 2.40 Å, where Ca had 6 O at 2.27 to 2.41 Å. At a charge of −1, it has 5 O at 2.28 to 2.78 Å, where Ca had 6 O at 2.27 to 2.41 Å (of which 1 O is now 2.80 Å away), and lies 0.4 Å off the site, and one Bi atom has moved 0.7 Å towards the defect's site. At a charge of −3, it has 4 O at 2.31 to 2.77 Å, where Ca had 6 O at 2.27 to 2.41 Å (of which 2 O are now 2.84 to 3.00 Å away), and lies 0.6 Å off the site, and one Bi atom has moved 0.7 Å towards the defect's site.", "At a charge of −3, DD-RSH-CAM leaves a force of 1.2 eV/Å, net of any in the perfect cell, on an atom, so that state might gain up to some tenths of an eV by relaxing.", "The remaining notes are on the crystal's structure and ground state.", "Without spin–orbit coupling, a wide gap in r²SCAN of an oxide of Bi is typically within about 10% of the measured edge of absorption."], "on_the_method": {"known_error": "This sort of defect wasn't checked systematically, but donors' levels deeper than 0.1 eV were 0.4 eV from measured ones on average, and anion vacancies' 0.2 eV."}}, "run_times": {"this_property": ["Our DFT code, r²SCAN DFPT permittivity and Born charges with their ground state (10 atoms, 4×4×4 k-mesh, further k-points of its own for the field's response): 11 s on 16 vCPUs (AMD EPYC).", "Our DFT code, RPA@r²SCAN dielectric matrix at one q-point with its ground state (10 atoms, 4 k-points, 1,345 empty bands, 150 eV screening cutoff): 13 s on 16 vCPUs (AMD EPYC).", "Our DFT code, DD-RSH-CAM single point (10 atoms, 50 k-points): 33 s on 16 vCPUs (AMD EPYC).", "Our DFT code, DD-RSH-CAM's screened stand-in single point with band energies (10 atoms, 50 k-points, bands at 2 k-points): 48 s on 16 vCPUs (AMD EPYC).", "Our DFT code, r²SCAN single point (10 atoms, 4×4×4 k-mesh): 7 s on 4 vCPUs (AMD EPYC).", "Our DFT code, HSE06 single point with band energies (10 atoms, 50 k-points, bands at 2 k-points): 36 s on 16 vCPUs (AMD EPYC).", "Our DFT code, r²SCAN single point with band energies (10 atoms, 5×5×5 k-mesh, bands at 4 k-points): 10 s on 4 vCPUs (AMD EPYC).", "Our DFT code, r²SCAN DFPT Γ-point phonons, permittivity and Born charges with their ground state (10 atoms, 4×4×4 k-mesh, further k-points of its own for the field's response): 26 s on 16 vCPUs (AMD EPYC).", "pydefect, finite-size charge corrections, 36 runs: 2 to 3 s each on 4 vCPUs (AMD EPYC), summing to 92 s.", "Its runs, timed or not, include those on the perfect crystal, and the semilocal search for the defect's structures."]}}